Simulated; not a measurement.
{"formula": "CaMg5Pt2", "space_group": "Immm", "property": "plasma frequency and Fermi velocity", "method": {"name": "r²SCAN", "program": "The DFT code and BoltzTraP2 26.3.1", "known_error": "In our tests on 28 metals, its plasma frequencies missed the measured ones by 13% in the median and were mostly too high, most of all in the magnets Fe and FeSn, at 1.7 and 2.6 times the measured."}, "notes": ["BoltzTraP2 interpolated the bands from 1362 irreducible k-points. The sums over the Fermi surface are at 300 K, without spin–orbit coupling. The plasma frequency is Drude's, unscreened. All electrons are taken to have one mean free path λ, which isn't calculated. Correlations that make electrons heavier are left out."], "values": {"plasma_frequency_eV": 5.31, "rms_fermi_velocity_1e5_m_per_s": 6.98, "resistivity_times_mean_free_path_1e-16_ohm_m2": 13.4, "lowest_plasma_frequency_eV": 5.09, "highest_plasma_frequency_eV": 5.42, "resistivity_times_mean_free_path_along_best_axis_1e-16_ohm_m2": 12.7, "resistivity_times_mean_free_path_along_worst_axis_1e-16_ohm_m2": 14.3}, "structure": {"cell": {"a": 4.263, "b": 8.166, "c": 9.931}, "sites": [["Ca", "2a", 0, 0, 0], ["Mg", "2d", 0.5, 0, 0.5], ["Mg", "8l", 0, 0.1822, 0.3313], ["Pt", "4j", 0.5, 0, 0.2389]], "relaxed_in": "r²SCAN", "starting_structure": "a calculated one from the Alexandria database"}, "ground_state": {"method": "r²SCAN", "program": "dft", "energy_above_hull_meV_per_atom": 46, "magnetic_order": "none"}, "notes_on_the_results": {"notes": ["The plasma frequency is 5.42 eV along b, 5.42 along a and 5.09 along c, with a root mean square of 5.31. On their own k-mesh, these sums have 0.48 states per eV and atom at the Fermi level.", "The resistivity times λ is 12.7 × 10⁻¹⁶ Ω m² along a, 13.2 along b and 14.3 along c, with a harmonic mean of 13.4."]}, "run_times": {"this_property": ["r²SCAN single point with band energies (8 atoms, 288 k-points, bands at 78 k-points): 17 s on 4 vCPUs (AMD EPYC).", "r²SCAN single point with band energies, 6 runs (8 atoms, 288 k-points): from 8 s (bands at 192 k-points) to 21 s (bands at 1,362 k-points) on 16 vCPUs (AMD EPYC), summing to 77 s.", "BoltzTraP2, band interpolation and Boltzmann transport, 4 runs (8 atoms, 5 bands): from 9 s (524 irreducible k-points) to 13 s (1,362 irreducible k-points) on 4 vCPUs (AMD EPYC), summing to 43 s.", "Together these used 25 vCPU-minutes."]}}